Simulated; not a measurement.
{"series": "Ions by the loss of Me from MMe3(NEt2), in the gas", "what_changes": "the central atom, M", "about": "These values are gathered from the members' own records, and the series may have further members that aren't given here. A pair of members is compared in the methods that have both. The methods disagree on it if two put it in opposite orders, each by more than any stated margin, and it's otherwise too close to tell if one is within that margin. Signs are counted likewise. A percentage is null where the mean size is within the margin. Agreement between methods doesn't show that they're right.", "quantities": [{"quantity": "the threshold at 0 K of dissociative attachment, with the electron on what is lost, in eV", "methods_and_checks": ["A threshold is the least energy that an electron has to bring for the parts at rest, with no barrier or resonance calculated, and a negative one means that the step gives out energy. Single points in PySCF, in a triple-zeta basis with diffuse functions (quadruple zeta for CCSD(T)), on ωB97X-D3(BJ) structures, with a shared spin–orbit shift and, unless the value is vertical, zero-point energy. A member may never have been made. Each ion has the lowest form that any start reached. Other isomers weren't searched for, and may lie lower. Thresholds of attachment aren't checked against measurements."], "members": [{"member": "e⁻ + SiMe3(NEt2) → SiMe2(NEt2) + CH3⁻", "ωB97M-V": 3.9, "PBE0-D3(BJ)": 3.78, "r²SCAN-D4": 3.65, "B2GP-PLYP-D3(BJ)": 3.82, "CCSD(T)": 3.8}, {"member": "e⁻ + GeMe3(NEt2) → GeMe2(NEt2) + CH3⁻", "ωB97M-V": 3.23, "PBE0-D3(BJ)": 3.23, "r²SCAN-D4": 3.08, "B2GP-PLYP-D3(BJ)": 3.27}, {"member": "e⁻ + SnMe3(NEt2) → SnMe2(NEt2) + CH3⁻", "ωB97M-V": 2.82, "PBE0-D3(BJ)": 2.79, "r²SCAN-D4": 2.61, "B2GP-PLYP-D3(BJ)": 2.81}], "agreement": {"margin": 0.05, "all methods": {"on_each_member's_sign": {"agree": 3, "disagree": 0}, "on_each_pair's_order": {"agree": 3, "disagree": 0}}, "PBE0-D3(BJ) against ωB97M-V": {"on_each_member's_sign": {"agree": 3, "disagree": 0}, "on_each_pair's_order": {"agree": 3, "disagree": 0}, "mean_difference": -0.05, "mean_absolute_difference_as_percent_of_the_mean_size": 1.5, "mean_absolute_difference_in_changes_between_members_as_percent_of_their_mean_size": 11.1}, "r²SCAN-D4 against ωB97M-V": {"on_each_member's_sign": {"agree": 3, "disagree": 0}, "on_each_pair's_order": {"agree": 3, "disagree": 0}, "mean_difference": -0.203, "mean_absolute_difference_as_percent_of_the_mean_size": 6.1, "mean_absolute_difference_in_changes_between_members_as_percent_of_their_mean_size": 9.3}, "B2GP-PLYP-D3(BJ) against ωB97M-V": {"on_each_member's_sign": {"agree": 3, "disagree": 0}, "on_each_pair's_order": {"agree": 3, "disagree": 0}, "mean_difference": -0.0167, "mean_absolute_difference_as_percent_of_the_mean_size": 1.3, "mean_absolute_difference_in_changes_between_members_as_percent_of_their_mean_size": 11.1}}}, {"quantity": "the threshold at 0 K of dissociative ionisation, in eV", "methods_and_checks": ["A threshold is the least energy that an electron has to bring for the parts at rest, with no barrier or resonance calculated, and a negative one means that the step gives out energy. Single points in PySCF, in a triple-zeta basis with diffuse functions (quadruple zeta for CCSD(T)), on ωB97X-D3(BJ) structures, with a shared spin–orbit shift and, unless the value is vertical, zero-point energy. A member may never have been made. Each ion has the lowest form that any start reached. Other isomers weren't searched for, and may lie lower. The check that follows covers only the members that are marked as within it. On 16 measured thresholds of dissociative ionisation (of halomethanes, three hydrides and three carbonyls), ωB97M-V is off by a mean of 0.25 eV (2.1%), which passes the limit of 3% that was set beforehand, as do its trends."], "members": [{"member": "e⁻ + SiMe3(NEt2) → SiMe2(NEt2)⁺ + CH3 + 2 e⁻", "ωB97M-V": 9.14, "PBE0-D3(BJ)": 9.06, "r²SCAN-D4": 8.92, "B2GP-PLYP-D3(BJ)": 9.01, "CCSD(T)": 9.17}, {"member": "e⁻ + GeMe3(NEt2) → GeMe2(NEt2)⁺ + CH3 + 2 e⁻", "ωB97M-V": 8.86, "PBE0-D3(BJ)": 8.74, "r²SCAN-D4": 8.6, "B2GP-PLYP-D3(BJ)": 8.73}, {"member": "e⁻ + SnMe3(NEt2) → SnMe2(NEt2)⁺ + CH3 + 2 e⁻", "ωB97M-V": 8.78, "PBE0-D3(BJ)": 8.61, "r²SCAN-D4": 8.47, "B2GP-PLYP-D3(BJ)": 8.59}], "agreement": {"margin": 0.05, "all methods": {"on_each_member's_sign": {"agree": 3, "disagree": 0}, "on_each_pair's_order": {"agree": 3, "disagree": 0}}, "PBE0-D3(BJ) against ωB97M-V": {"on_each_member's_sign": {"agree": 3, "disagree": 0}, "on_each_pair's_order": {"agree": 3, "disagree": 0}, "mean_difference": -0.123, "mean_absolute_difference_as_percent_of_the_mean_size": 1.4, "mean_absolute_difference_in_changes_between_members_as_percent_of_their_mean_size": 25.0}, "r²SCAN-D4 against ωB97M-V": {"on_each_member's_sign": {"agree": 3, "disagree": 0}, "on_each_pair's_order": {"agree": 3, "disagree": 0}, "mean_difference": -0.263, "mean_absolute_difference_as_percent_of_the_mean_size": 2.9, "mean_absolute_difference_in_changes_between_members_as_percent_of_their_mean_size": 25.0}, "B2GP-PLYP-D3(BJ) against ωB97M-V": {"on_each_member's_sign": {"agree": 3, "disagree": 0}, "on_each_pair's_order": {"agree": 3, "disagree": 0}, "mean_difference": -0.15, "mean_absolute_difference_as_percent_of_the_mean_size": 1.7, "mean_absolute_difference_in_changes_between_members_as_percent_of_their_mean_size": 16.7}}}, {"quantity": "the threshold at 0 K of dissociative attachment, with the electron on what remains, in eV", "methods_and_checks": ["A threshold is the least energy that an electron has to bring for the parts at rest, with no barrier or resonance calculated, and a negative one means that the step gives out energy. Single points in PySCF, in a triple-zeta basis with diffuse functions (quadruple zeta for CCSD(T)), on ωB97X-D3(BJ) structures, with a shared spin–orbit shift and, unless the value is vertical, zero-point energy. A member may never have been made. Each ion has the lowest form that any start reached. Other isomers weren't searched for, and may lie lower. Thresholds of attachment aren't checked against measurements."], "members": [{"member": "e⁻ + SiMe3(NEt2) → SiMe2(NEt2)⁻ + CH3", "ωB97M-V": 3.01, "PBE0-D3(BJ)": 2.97, "r²SCAN-D4": 2.83, "B2GP-PLYP-D3(BJ)": 2.99, "CCSD(T)": 2.93}, {"member": "e⁻ + GeMe3(NEt2) → GeMe2(NEt2)⁻ + CH3", "ωB97M-V": 1.94, "PBE0-D3(BJ)": 1.96, "r²SCAN-D4": 1.74, "B2GP-PLYP-D3(BJ)": 1.96}, {"member": "e⁻ + SnMe3(NEt2) → SnMe2(NEt2)⁻ + CH3", "ωB97M-V": 1.16, "PBE0-D3(BJ)": 1.14, "r²SCAN-D4": 0.87, "B2GP-PLYP-D3(BJ)": 1.08}], "agreement": {"margin": 0.05, "all methods": {"on_each_member's_sign": {"agree": 3, "disagree": 0}, "on_each_pair's_order": {"agree": 3, "disagree": 0}}, "PBE0-D3(BJ) against ωB97M-V": {"on_each_member's_sign": {"agree": 3, "disagree": 0}, "on_each_pair's_order": {"agree": 3, "disagree": 0}, "mean_difference": -0.0133, "mean_absolute_difference_as_percent_of_the_mean_size": 1.3, "mean_absolute_difference_in_changes_between_members_as_percent_of_their_mean_size": 3.2}, "r²SCAN-D4 against ωB97M-V": {"on_each_member's_sign": {"agree": 3, "disagree": 0}, "on_each_pair's_order": {"agree": 3, "disagree": 0}, "mean_difference": -0.223, "mean_absolute_difference_as_percent_of_the_mean_size": 11.0, "mean_absolute_difference_in_changes_between_members_as_percent_of_their_mean_size": 5.9}, "B2GP-PLYP-D3(BJ) against ωB97M-V": {"on_each_member's_sign": {"agree": 3, "disagree": 0}, "on_each_pair's_order": {"agree": 3, "disagree": 0}, "mean_difference": -0.0267, "mean_absolute_difference_as_percent_of_the_mean_size": 2.0, "mean_absolute_difference_in_changes_between_members_as_percent_of_their_mean_size": 5.4}}}]}